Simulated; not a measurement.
{"formula": "CuMnIrO6", "space_group": "P-1", "property": "altermagnetism and spin splitting", "method": {"name": "r²SCAN+U (U = 3 eV on Cu and 1.7 eV on Mn)", "program": "dft", "known_error": "Its classing of a given order agreed with a second analysis for all 137 antiferromagnets in our tests, so it is as sure as the calculated order and structure."}, "notes": ["These values belong to the calculated collinear order, which may well not be the real one, and another order would have others.", "The values leave out spin–orbit coupling.", "The remaining notes are on the crystal's structure and ground state.", "With spin–orbit coupling a gap in r²SCAN+U is usually too narrow, so it needn't be nearer the real one than the gap without.", "The magnetic orders were compared without spin–orbit coupling, which is strong on Ir, and can change which is lowest.", "r²SCAN+U can choose the wrong magnetic order, or give one to a crystal that really has none.", "Where Cu is beyond divalent, the gap and the moments can be false: r²SCAN with a U gave both to LaCuO₃, whose films are paramagnetic metals (Wang et al., arXiv:2504.07369, 2025).", "With a U, an order of the d orbitals can distort a crystal far more than it really does."], "caution": "The crystal's structure or ground state is in some doubt; see the notes after the results.", "values": {"is_altermagnet": false, "largest_spin_moment_within_a_sphere_μB": 2.55, "best_other_order_less_best_altermagnet_meV_per_magnetic_atom": -24}, "structure": {"cell": {"a": 4.903, "b": 4.91, "c": 8.828, "alpha": 93.15, "beta": 92.55, "gamma": 117.65}, "sites": [["Cu", "1a", 0, 0, 0], ["Cu", "1b", 0, 0, 0.5], ["Mn", "2i", 0.3292, 0.6697, 0.2497], ["Ir", "2i", 0.3345, 0.6673, 0.7489], ["O", "2i", 0.008, 0.6605, 0.8678], ["O", "2i", 0.0152, 0.6649, 0.3708], ["O", "2i", 0.3327, 0.9812, 0.1318], ["O", "2i", 0.3412, 0.9929, 0.6327], ["O", "2i", 0.3719, 0.382, 0.3656], ["O", "2i", 0.3826, 0.3773, 0.8652]], "relaxed_in": "r²SCAN+U (U = 3 eV on Cu and 1.7 eV on Mn)", "starting_structure": "a calculated one from the Alexandria database"}, "ground_state": {"method": "r²SCAN+U", "program": "dft", "energy_above_hull_meV_per_atom": 65, "magnetic_order": "antiferromagnetic"}, "notes_on_the_results": {"notes": ["In the calculated order, spins are opposed in all of the Ir–Mn pairs at 2.83 Å and in half at 2.89 Å. The real crystal's pattern can be another.", "It isn't an altermagnet, since a translation takes one spin's atoms to the other's, which makes the two spins' bands the same at every k-point. Of the orders that were searched, the best altermagnet lies 24 meV per Cu or Mn or Ir atom higher. That compares the best order of each sort on the structure and k-points of the search's rougher runs, and so leaves out what each gains by relaxing.", "The remaining notes are on the crystal's structure and ground state.", "The crystal's structure is within 0.1 Å of space group C2/c.", "The crystal's relaxation began in space group P-31c with 18 atoms in the primitive cell, and didn't keep that symmetry.", "The ground state's band edges weren't searched for again with spin–orbit coupling, so its gap with that may be too wide.", "The crystal has moments on Ir, which has no U, and in our tests on such compounds the gap in r²SCAN+U was typically a third of HSE06's."]}}